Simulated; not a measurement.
{"formula": "Y2OSe2", "space_group": "Ibam", "property": "effective masses", "method": {"name": "r²SCAN without spin–orbit coupling or phonons, as the bare bands' conductivity masses, averaged over each edge's carriers at 300 K", "program": "The DFT code and BoltzTraP2 26.3.1", "known_error": "In our tests against HSE06 with spin–orbit coupling, r²SCAN's mean masses were 8% off for the electrons of 12 semiconductors and 13% off for the holes of nine, which were mostly too light."}, "notes": ["A carrier's mass is the harmonic mean over directions.", "The distance to the next band is the least at one k-point, among the states within 0.1 eV of the edge.", "Coordinates of k are in the reciprocal axes of the conventional cell."], "caution": "The crystal's structure or ground state is in some doubt; see the notes after the results.", "values": {"electron_mass_mₑ": 0.41, "electron_masses_by_direction_mₑ": {"along b": 0.3, "along c": 0.34, "along a": 1.0}, "electron_density_of_states_mass_mₑ": 0.46, "effective_density_of_conduction_states_at_300_K_per_cm3": 7.9e+18, "conduction_bottom_at": "zone-boundary point k = (0, 1, 0)", "distance_to_the_next_conduction_band_eV": 1.64, "hole_mass_mₑ": 0.46, "hole_masses_by_direction_mₑ": {"along c": 0.24, "along b": 0.8, "along a": 0.98}, "hole_density_of_states_mass_mₑ": 0.54, "effective_density_of_valence_states_at_300_K_per_cm3": 1e+19, "valence_top_at": "Γ", "distance_to_the_next_valence_band_eV": 0.31}, "structure": {"cell": {"a": 6.775, "b": 11.009, "c": 5.717}, "sites": [["Y", "8j", 0.205, 0.0991, 0], ["O", "4a", 0, 0, 0.25], ["Se", "8j", 0.1436, 0.3549, 0]], "relaxed_in": "r²SCAN", "starting_structure": "a calculated one from the Alexandria database"}, "ground_state": {"method": "r²SCAN", "program": "dft", "energy_above_hull_meV_per_atom": 58, "magnetic_order": "none"}, "notes_on_the_results": {"notes": ["The remaining notes are on the crystal's structure and ground state.", "Another structure of this formula, one built by analogy with a form of Gd₂OSe₂, in space group Pnma, lies 44 meV per atom below the crystal.", "At its size, the gap in r²SCAN is typically 20 to 40% too narrow, by our tests, and can be under half the real one."]}, "run_times": {"this_property": ["r²SCAN single point with band energies (10 atoms, 128 k-points, bands at 48 k-points): 17 s on 4 vCPUs (AMD EPYC).", "r²SCAN single point with band energies, 5 runs (10 atoms, 128 k-points): from 11 s (bands at 212 k-points) to 14 s (bands at 320 k-points) on 16 vCPUs (AMD EPYC), summing to 60 s.", "BoltzTraP2, band interpolation and Boltzmann transport (10 atoms, 3 bands, 594 irreducible k-points): 16 s on 4 vCPUs (AMD EPYC).", "Together these used 18 vCPU-minutes."]}}